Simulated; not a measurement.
{"formula": "ZnS", "space_group": "P6_3mc", "property": "lattice thermal conductivity", "of": {"temperature_K": 600}, "method": {"name": "the phonons' Boltzmann equation with three-phonon, four-phonon and isotope scattering, and wave-like tunnelling between branches, on forces from r²SCAN", "program": "The DFT code, phono3py 4.13 and FourPhonon 1.3, with our own scripts for the force constants", "known_error": "In our test of r²SCAN near 300 K on 7 crystals with such strongly damped phonons, it was typically a factor of 1.4 from the measured value, and mostly too low."}, "notes": ["The conductivity is a mean over directions, for the perfect lattice as it is at 0 K, whether or not that survives to this temperature.", "The force constants were fitted to the forces in 90 randomly displaced supercells, with Born charges found by perturbation theory with r²SCAN.", "The strongest bonds set the cubic forces' share, which says little of a loosely held atom.", "The carriers' medians are weighted by the heat that each mode carries, and that of the free path needn't be the product of the other two. These medians follow whichever modes still carry the heat, so more scattering can raise them.", "Branches are counted from the lowest at each wavevector.", "The phonons' mesh has 675 wavevectors, and a listed mode's share of the heat is that of all its equivalent wavevectors together. The modes nearest Γ also stand for the longer waves that the mesh misses, so their shares, and those of the lowest frequencies, depend on the mesh. The four-phonon rates are sampled at random, so the lifetime and share of a mode that is scattered mostly that way can be far off.", "Tunnelling between branches is in the conductivity, and is left out of the shares of the heat and of the medians. Tunnelling isn't calculated again for any figure in grains, with one isotope or without four-phonon scattering.", "The grains' walls are taken to scatter every phonon.", "Wavevectors q are in the reciprocal axes of the conventional cell.", "The remaining notes are on the crystal's structure and ground state.", "The gap in r²SCAN is typically 20 to 30% too narrow, by our tests."], "caution": "Some of these results are doubtful; see the notes after them.", "structure": {"cell": {"a": 3.81, "c": 18.689}, "sites": [["Zn", "2a", 0, 0, 0], ["Zn", "2b", "1/3", "2/3", 0.1668], ["Zn", "2b", "1/3", "2/3", 0.8332], ["S", "2a", 0, 0, 0.1251], ["S", "2b", "1/3", "2/3", 0.2916], ["S", "2b", "1/3", "2/3", 0.9581]], "relaxed_in": "r²SCAN", "starting_structure": "a calculated one from the Materials Project"}, "values": {"conductivity_W_per_m_K": 12, "conductivity_by_axis_W_per_m_K": {"a": 13, "b": 13, "c": 12}, "isotopically_pure_conductivity_W_per_m_K": 13, "conductivity_in_100_nm_grains_W_per_m_K": 5.6, "lattice_thermal_diffusivity_mm2_per_s": 6.0, "isochoric_heat_capacity_MJ_per_m3_K": 2.06, "heat_carriers": {"median_free_path_nm": 120, "median_speed_km_per_s": 2.7, "median_lifetime_ps": 43, "percent_of_heat_capacity_that_carries_half_the_heat": 0.75}, "frequency_below_which_heat_is_carried_cm-1": {"50%": 48, "90%": 109}, "percent_of_heat_by_frequency_cm-1": {"0 to 20": 11, "20 to 40": 27, "40 to 60": 24, "60 to 80": 21, "80 to 100": 7, "100 to 120": 2, "120 to 140": 5, "over 140": 4}, "percent_of_heat_by_branch": {"1": 19, "2": 19, "3": 14, "4": 8, "5": 13, "6": 2, "7 to 36": 25}, "modes_that_carry_the_most_heat": [{"branch": 5, "at": "q = (1/15, 0, 1/3)", "equivalent_wavevectors": 12, "frequency_cm-1": 48, "speed_km_per_s": 5.2, "lifetime_ps": 75, "percent_of_heat": 8.3}, {"branch": 3, "at": "q = (1/15, 0, 0)", "equivalent_wavevectors": 6, "frequency_cm-1": 37, "speed_km_per_s": 5.4, "lifetime_ps": 110, "percent_of_heat": 7.5}, {"branch": 1, "at": "q = (1/15, 0, 1/3)", "equivalent_wavevectors": 12, "frequency_cm-1": 25, "speed_km_per_s": 2.7, "lifetime_ps": 140, "percent_of_heat": 4.2}, {"branch": 2, "at": "q = (1/15, 0, 0)", "equivalent_wavevectors": 6, "frequency_cm-1": 19, "speed_km_per_s": 2.7, "lifetime_ps": 210, "percent_of_heat": 3.7}, {"branch": 1, "at": "q = (1/15, 0, 0)", "equivalent_wavevectors": 6, "frequency_cm-1": 19, "speed_km_per_s": 2.7, "lifetime_ps": 210, "percent_of_heat": 3.6}, {"branch": 2, "at": "q = (1/15, 0, 1/3)", "equivalent_wavevectors": 12, "frequency_cm-1": 29, "speed_km_per_s": 3.3, "lifetime_ps": 79, "percent_of_heat": 3.6}, {"branch": 5, "at": "q = (0, 0, 1/3)", "equivalent_wavevectors": 2, "frequency_cm-1": 36, "speed_km_per_s": 6.0, "lifetime_ps": 90, "percent_of_heat": 2.6}, {"branch": 1, "at": "q = (1/15, 1/15, 1/3)", "equivalent_wavevectors": 12, "frequency_cm-1": 37, "speed_km_per_s": 2.6, "lifetime_ps": 84, "percent_of_heat": 1.9}], "heat_capacity_weighted_anharmonic_linewidth_percent_of_frequency": 4.1, "cubic_forces_at_classical_thermal_displacements_percent_of_harmonic": 30, "four_phonon_percent_of_heat_carrying_phonons_scattering": 32, "tunnelling_percent_of_conductivity": 3}, "ground_state": {"method": "r²SCAN", "program": "dft", "energy_above_hull_meV_per_atom": 0, "magnetic_order": "none"}, "notes_on_the_results": {"notes": ["The conductivity would be 56% higher without four-phonon scattering, and 1% lower in the relaxation-time approximation.", "Our own correction for the longest sound waves, which phono3py's mesh samples poorly, gives 15% of the conductivity.", "At 600 K its phonons are strongly damped. Heat then also shifts their frequencies, which is left out, and can change the value by a third or more.", "A separate calculation of its harmonic spectrum, by frozen waves, found no imaginary mode at its own wavevectors."]}, "run_times": {"this_property": ["Drawing of randomly displaced supercells: 1 s on 4 vCPUs (AMD EPYC).", "r²SCAN single point, 78 runs: from 7 s (60 atoms, 5 k-points) to 29 s (60 atoms, 24 k-points) on 16 vCPUs, summing to 13 min.", "r²SCAN single point, 16 runs (36 atoms): from 15 s to 27 s (both of those: 9 k-points) on 4 vCPUs, summing to 4.9 min.", "r²SCAN DFPT permittivity and Born charges with their ground state (12 atoms, 98 k-points, 98-point k-mesh for the density and further k-points of its own for the field's response): 18 s on 16 vCPUs (AMD EPYC).", "phono3py and FourPhonon, phonon Boltzmann transport with three-phonon scattering and randomly sampled four-phonon processes, after a fit of force constants to given forces (12 atoms, 675 three-phonon q-points): 2.5 min on 16 vCPUs (Intel Xeon).", "Together these used 4.5 vCPU-hours."]}}